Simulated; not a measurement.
{"material": "rock-salt MgO with 4 Ca for Mg in 16 formula units, with its cations in a quasi-random order, stress-free", "wanted": "its energy against competing phases", "series": ["rock-salt MgO with 4 M for Mg in 16 formula units, with its cations in a quasi-random order, stress-free: M changes", "rock-salt MgO with n times 1 Ca for Mg, with its cations in a quasi-random order, stress-free: the share changes", "rock-salt MO with 4 Ca for M in 16 formula units, with its cations in a quasi-random order, stress-free: M changes"], "method": "Plane-wave PAW DFT in VASP 6.6.1 (a patched build, r10), at 0 K and without spin, in a neutral periodic cell, Mg₁₂Ca₄O₁₆. It has a cutoff of 600 eV, mostly the GW potentials, a correction for Pulay stress, and 16 k-points, moved a quarter of a step off Γ. Its cations' order is the one in that cell whose pair correlations are nearest to a random alloy's. The learned potential PET-MAD searched for distortions from 34 shaken starts, and PBEsol relaxed its lowest minimum. As the cell repeats, its added Ca atoms form endless rows of sites under 4 Å apart. Each functional relaxed the atoms and the lattice itself, and went on downhill wherever a vibration at Γ was unstable, alone or with a strain, whose stiffness was taken from the learned potential. So only distortions with this cell's period were tried. Each other phase has its own search and relaxations, in a cell and on a k-mesh of its own. HSE06's energies are for the r²SCAN+rVV10 structures, as PBEsol's on a fine k-mesh plus the hybrid's change from it on a coarse one.", "definitions": "A formula unit is that of the undoped host, MgO, with its share of any added or missing atoms. Energies have no zero-point or thermal part, and no surfaces. A cell's framework is the bonds of the cations on Mg's sites, up to 1.3 times each one's mean length. The cell counts as its phase while it keeps most of the ideal framework's bonds, gains few others, and keeps roughly its shape, so it may be tilted, distorted, or rebuilt around a dopant. Coordinations are Hoppe's effective ones. Other compounds of these elements, which weren't tried, may lie lower.", "known_errors": ["Against measurements, where the first method is judged by marks that were set beforehand.", "Whether (Be,Mg)O films grow as rock salt or as wurtzite, in r²SCAN+rVV10, PBEsol, the LDA and HSE06: it's right in 2, 2, 2 and 2 of 2 (mark 100%). That passes.", "No energy of splitting has a check against measurements.", "In four cases, finer k-meshes moved these energies by up to 1.5 meV per formula unit (6% of that difference), and HSE06's by up to 4 meV (1% of that one).", "A doped cell is one arrangement, and not an average over them. So the arrangement, and the cell's shape, can decide the sign of a change, and of a trend with the share.", "The learned potential slightly favours polar forms. Of the first 135 cells that were searched again from another seed, two ended lower, by 1 and 4 meV per formula unit. "], "a_formula_unit_could_split_into": {"rock-salt MgO": 0.75, "rock-salt CaO": 0.25}, "its energy over the compounds into which it could split, in meV per formula unit": {"r²SCAN+rVV10": 182.9, "PBEsol": 150.0, "LDA": 156.4, "HSE06": 178.1, "methods_agree_on_the_sign": "yes"}, "each_phase_in_r²SCAN+rVV10": {"rock-salt": {"space_group": "P1", "a_b_c_A": [4.347, 4.348, 4.382], "volume_per_formula_unit_A3": 20.71, "mean_bond_A_and_coordination": {"Ca": [2.265, 5.9], "Mg": [2.143, 5.9]}, "framework's_bonds": {"ideal": 96, "lost": 0, "new": 0}, "largest_shift_from_an_ideal_site_A": 0.19, "HSE06_gap_eV": 6.02}, "rock-salt MgO": {"space_group": "Fm-3m", "a_b_c_A": [4.187, 4.187, 4.187], "volume_per_formula_unit_A3": 18.35, "mean_bond_A_and_coordination": {"Mg": [2.093, 6.0]}, "framework's_bonds": {"ideal": 48, "lost": 0, "new": 0}, "largest_shift_from_an_ideal_site_A": 0.0, "HSE06_gap_eV": 6.66}, "rock-salt CaO": {"space_group": "Fm-3m", "a_b_c_A": [4.777, 4.777, 4.777], "volume_per_formula_unit_A3": 27.25, "mean_bond_A_and_coordination": {"Ca": [2.388, 6.0]}, "framework's_bonds": {"ideal": 48, "lost": 0, "new": 0}, "largest_shift_from_an_ideal_site_A": 0.0, "HSE06_gap_eV": 5.34}}, "run_times": ["a search with the learned potential PET-MAD, 3 runs (16 to 32 atoms): 26 to 63 s each on 16 vCPUs (AMD EPYC, Intel Xeon).", "PBEsol relaxation in VASP, 2 runs (32 atoms): 125 to 132 s each on 32 vCPUs (AMD EPYC, Intel Xeon).", "PBEsol forces on displaced atoms in VASP, 14 runs (32 atoms): 363 to 865 s each on 32 vCPUs (AMD EPYC, Intel Xeon).", "r²SCAN+rVV10 relaxation in VASP (32 atoms): 626 s on 32 vCPUs (Intel Xeon).", "PBEsol permittivity and Born charges by perturbation theory in VASP, 2 runs (32 atoms): 318 to 415 s each on 32 vCPUs (AMD EPYC).", "r²SCAN+rVV10 forces on displaced atoms in VASP, 7 runs (32 atoms): 362 to 600 s each on 32 vCPUs (AMD EPYC, Intel Xeon).", "r²SCAN+rVV10 relaxation under constant forces in VASP, 2 runs (32 atoms): 514 to 680 s each on 32 vCPUs (AMD EPYC).", "r²SCAN+rVV10 levels on a fine mesh in VASP (32 atoms): 268 s on 32 vCPUs (AMD EPYC).", "PBEsol relaxation under constant forces in VASP, 2 runs (32 atoms): 84 to 99 s each on 32 vCPUs (AMD EPYC, Intel Xeon).", "PBEsol levels on a fine mesh in VASP, 2 runs (32 atoms): 76 to 114 s each on 32 vCPUs (AMD EPYC, Intel Xeon).", "LDA relaxation in VASP (32 atoms): 228 s on 32 vCPUs (AMD EPYC).", "LDA forces on displaced atoms in VASP, 8 runs (32 atoms): 76 to 582 s each on 32 vCPUs (AMD EPYC, Intel Xeon).", "LDA permittivity and Born charges by perturbation theory in VASP (32 atoms): 503 s on 32 vCPUs (AMD EPYC).", "LDA relaxation under constant forces in VASP, 2 runs (32 atoms): 80 to 98 s each on 32 vCPUs (AMD EPYC, Intel Xeon).", "LDA levels on a fine mesh in VASP (32 atoms): 136 s on 32 vCPUs (Intel Xeon).", "HSE06 single point in VASP, 3 runs (16 to 32 atoms): 140 to 716 s each on 32 vCPUs (AMD EPYC, Intel Xeon).", "dielectric-dependent hybrid single point in VASP (32 atoms): 559 s on 32 vCPUs (Intel Xeon).", "PBEsol relaxation in VASP, 4 runs (16 atoms): 27 to 160 s each on 16 vCPUs (AMD EPYC, Intel Xeon).", "PBEsol forces on displaced atoms in VASP, 2 runs (16 atoms): 86 to 248 s each on 16 vCPUs (AMD EPYC).", "r²SCAN+rVV10 relaxation in VASP, 2 runs (16 atoms): 439 to 951 s each on 16 vCPUs (AMD EPYC).", "PBEsol permittivity and Born charges by perturbation theory in VASP, 2 runs (16 atoms): 111 to 528 s each on 16 vCPUs (AMD EPYC, Intel Xeon).", "r²SCAN+rVV10 forces on displaced atoms in VASP, 2 runs (16 atoms): 383 to 694 s each on 16 vCPUs (AMD EPYC).", "LDA relaxation in VASP, 2 runs (16 atoms): 36 to 184 s each on 16 vCPUs (AMD EPYC, Intel Xeon).", "LDA forces on displaced atoms in VASP, 2 runs (16 atoms): 42 to 131 s each on 16 vCPUs (AMD EPYC).", "PBEsol levels on a fine mesh in VASP, 2 runs (16 atoms): 38 to 185 s each on 16 vCPUs (AMD EPYC, Intel Xeon)."]}